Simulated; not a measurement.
{"formula": "Cu2CoF6", "space_group": "C2/m", "property": "Bader charges", "method": {"name": "r²SCAN+U (U = 3 eV on Cu and 2.3 eV on Co), with Bader's analysis of the density", "program": "our DFT code", "known_error": "In our tests on over 100 crystals, our DFT code's and VASP's mean charges of an element differed by 0.01 e in the median, and by about 0.3 e at most, in perchlorates, where our DFT code's match a calculation with all the electrons."}, "notes": ["A Bader charge is not an oxidation state: in a salt it's usually smaller, and in an alloy it also counts how the atoms share the space.", "Our own script averages the atoms' charges, and gives any maximum of the density on a bond between two like atoms of a non-metal or metalloid to those atoms.", "The remaining notes are on the crystal's structure and ground state.", "In our tests on five chlorides and bromides, the gap in r²SCAN with a U was up to 1.5 eV too narrow. We have tested no fluoride, whose gap may be several eV too narrow.", "r²SCAN+U can choose the wrong magnetic order, or give one to a crystal that really has none.", "Where Cu is beyond divalent, the gap and the moments can be false: r²SCAN with a U gave both to LaCuO₃, whose films are paramagnetic metals (Wang et al., arXiv:2504.07369, 2025)."], "caution": "The crystal's structure or ground state is in some doubt; see the notes after the results.", "structure": {"cell": {"a": 10.475, "b": 3.702, "c": 6.593, "beta": 122}, "sites": [["Cu", "4i", 0.1793, 0, 0.6262], ["Co", "2a", 0, 0, 0], ["F", "4i", -0.0041, 0, 0.6968], ["F", "4i", 0.2953, 0, 0.3846], ["F", "4i", 0.3652, 0, 0.9243]], "relaxed_in": "r²SCAN+U (U = 3 eV on Cu and 2.3 eV on Co)", "starting_structure": "a calculated one from the Alexandria database"}, "values": {"mean_charges_e": {"Cu": 1.45, "Co": 1.58, "F": -0.74}, "mean_basin_volumes_Å3": {"Cu": 9.2, "Co": 10.1, "F": 13.3}}, "ground_state": {"method": "r²SCAN+U", "program": "our DFT code", "energy_above_hull_meV_per_atom": 70, "magnetic_order": "antiferromagnetic"}, "notes_on_the_results": {"notes": ["The remaining notes are on the crystal's structure and ground state.", "In its magnetic order, a distortion shifts atoms by up to 0.01 Å, which is averaged out in the structure that is given."]}, "run_times": {"this_property": ["Our DFT code, r²SCAN+U single point with Bader charges (18 atoms, 200 k-points, spin-polarised): 60 s on 16 vCPUs (Intel Xeon)."]}}